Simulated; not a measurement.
{"material": "amorphous SiO₂/largely crystalline HfO₂ with an oxide layer of 75% Ce and 25% Gd", "family": "dipole layers between amorphous silica and largely crystalline hafnia", "design": {"dopant": "Ce", "codopant": "Gd", "share": 25}, "added_cations_1e14_per_cm2": {"Ce": 5.44, "Gd": 1.81}, "method": "Learned potentials made this structure. NEP89 quenched the two films, and PET-MAD relaxed them, and then, with every mass set to 25 u, melted the middle of the stack at 5000 K, held it at 3200 K for 4.5 ps, cooled it to 1400 K in 9 ps and then to 100 K, and relaxed it. r²SCAN in VASP at 420 eV (PAW, Γ point, dipole correction) then relaxed it for up to 12 steps, towards 0.12 eV/Å. Atoms tagged 0 stayed where the potentials put them, and those tagged 2 moved as one body. A threshold shift is the vacuum step of a blank, which is the same stack with a layer of HfO₂, less this stack's. The learned potential is poor for open 4f shells, so it melted Y in place of Gd, and only the DFT relaxation tells the two apart. There Gd is trivalent, with its 4f electrons held in the core, so their levels are left out of the gap. Our DFT code has no PAW file of Eu, Gd or Yb with 4f in the core, so VASP calculated these cells. The undoped ones are our DFT code's.", "check_against_measurements": "This method missed its check: for six elements, differences between mean shifts were 0.32 V off, where 0.25 was allowed and predicting no change gives 0.44. That supports a large change's direction, and not its size. The other quantities are unchecked. No measured shift was compared for Ce. Measured with Gd alone, in other stacks: about −0.35 V from a cap of unknown dose, though +0.11 V without the gate's silicon overlayer (Caraveo-Frescas et al., Applied Physics Letters, 2012).", "limits": "There is no silicon channel, gate metal or fixed charge, and the layer was put at the interface by hand. The potentials have no explicit long-range electrostatics. PET-MAD's energies favour large dipoles more than r²SCAN's do, so it probably exaggerates differences between layers. The slab's free faces can set its gap. The melt's height is fixed by an assumed volume for each oxide, which the added thickness mostly repeats.", "note": "This is one small glass. Its step scatters from glass to glass by 0.6 to 1.2 V, depending on the layer, so only the mean of many is a prediction. A state's shares are of its weight inside VASP's PAW spheres, and another division would give other shares.", "zero_of_the_shifts": "The blank only adds HfO₂ to HfO₂, which should shift nothing, yet its vacuum step lies 0.26 ± 0.05 V from that of the stack with no layer, for an unknown cause. So the zero of these shifts is unsure by about that much, and those from the blank were mostly more negative than the measured ones.", "threshold_shift_of_all_cells_V": {"mean": -0.508, "standard_error": 0.065, "cells": 121, "mean_from_the_stack_with_no_layer": -0.233}, "r2SCAN": {"vacuum_step_hafnia_less_silica_eV": -1.023, "slab_gap_eV": 1.189, "highest_filled_state_shares": {"Si": 0.0, "O": 0.95, "Hf": 0.05, "Ce": 0.0, "Gd": 0.0}, "lowest_empty_state_shares": {"Si": 0.0, "O": 0.01, "Hf": 0.0, "Ce": 0.99, "Gd": 0.0}, "threshold_shift_V": -0.671, "largest_force_left_eV_per_angstrom": 0.199, "dopants": {"Ce": {"effective_coordination_number": 5.4, "oxygen_bond_angstrom": 2.238, "share_of_its_oxygens_on_Si": 0.52, "share_of_its_oxygens_on_Hf": 0.52}, "Gd": {"effective_coordination_number": 4.22, "oxygen_bond_angstrom": 2.201, "share_of_its_oxygens_on_Si": 0.89, "share_of_its_oxygens_on_Hf": 0.0}}, "Si_O_Si_bridges": 35, "oxygens_on_one_Si": 26, "O_O_bonds": 0}, "structure_from_the_learned_potentials": {"cell_angstrom": [10.5, 10.5, 30.0], "elements": "Si O O O O O Si O O O O O Si Si O Si O O O Si O O O Si O Si Si Si O O Si Si O Si Si Si O O O Si Si O Si O O Si O O O O O Si O Si O O O O Si O Si O Si O O O O O O O O O O O O O O O Hf Hf O O O O O Hf Hf Hf Hf O O O O O O O Hf O Hf Hf O Hf O Hf Hf O O O O O Hf O O O O O O Hf O O O Hf O O Hf Hf O Hf O O Hf O Hf Hf O Hf O O O O O O Hf Hf Ce O Gd Ce Ce O Ce O O O O O O Ce O O O O Gd Ce O O O", "tags": "11011111001111111000010010000111011000100000100000101010101000101110011111122212122121211121221121222221222111211212211212111112221221221112221111111111111111111111111", "positions_angstrom": [[9.374, 0.132, 17.188], [1.804, 4.544, 13.592], [5.498, 1.942, 8.0], [4.462, 5.494, 17.166], [10.314, 2.089, 10.362], [5.745, 0.313, 11.561], [1.608, 5.194, 12.119], [1.304, 0.019, 18.809], [8.62, 5.064, 6.901], [3.021, 6.167, 8.207], [9.94, 2.196, 15.265], [6.044, 5.375, 11.076], [4.019, 7.749, 14.279], [9.806, 3.216, 11.58], [3.813, 3.664, 18.816], [2.243, 8.206, 12.033], [1.636, 1.952, 16.446], [2.45, 4.68, 5.998], [6.457, 4.384, 8.229], [3.416, 8.642, 6.462], [3.221, 0.674, 7.64], [8.422, 5.94, 9.322], [1.993, 8.897, 7.258], [6.089, 3.212, 7.178], [3.801, 3.638, 15.186], [8.752, 9.887, 7.523], [2.376, 6.126, 6.692], [6.188, 8.374, 8.012], [5.011, 3.895, 6.175], [3.922, 1.699, 10.146], [4.855, 1.619, 11.582], [0.639, 1.122, 15.45], [9.232, 0.253, 6.223], [6.762, 4.231, 11.996], [6.52, 0.174, 16.621], [0.744, 7.982, 7.784], [3.233, 3.182, 7.993], [9.786, 8.64, 7.695], [8.244, 3.638, 11.472], [7.53, 5.58, 8.017], [8.826, 3.444, 6.802], [0.48, 1.343, 7.841], [0.002, 1.269, 6.281], [3.533, 9.895, 5.431], [5.73, 2.954, 11.925], [3.462, 3.5, 6.394], [7.404, 2.807, 6.33], [4.726, 8.61, 7.395], [8.807, 0.345, 8.842], [3.287, 2.171, 5.487], [6.601, 3.818, 15.776], [3.953, 1.818, 8.542], [8.358, 8.149, 11.572], [2.821, 0.724, 6.034], [9.391, 1.606, 17.904], [9.991, 2.781, 5.874], [1.342, 9.439, 11.555], [9.069, 2.975, 8.344], [2.767, 4.88, 14.905], [6.768, 6.92, 7.594], [9.789, 1.638, 8.901], [0.836, 6.633, 6.854], [7.332, 5.082, 15.083], [7.237, 9.408, 7.349], [4.114, 8.287, 15.808], [0.167, 4.652, 11.445], [2.857, 4.934, 11.142], [3.229, 7.18, 5.78], [1.272, 0.677, 5.52], [1.269, 6.824, 12.147], [8.906, 4.997, 15.55], [5.941, 8.24, 9.595], [3.638, 8.752, 20.976], [8.988, 5.379, 20.98], [6.414, 3.918, 18.729], [10.066, 5.422, 24.52], [2.009, 5.428, 24.559], [7.577, 3.68, 22.751], [5.007, 3.756, 20.476], [0.861, 0.173, 24.14], [9.378, 9.689, 18.515], [10.104, 3.672, 22.562], [2.01, 8.922, 24.559], [6.448, 7.018, 18.802], [4.811, 5.434, 24.501], [10.318, 0.137, 20.339], [3.442, 8.927, 23.024], [10.421, 3.664, 20.384], [5.142, 3.56, 17.029], [4.066, 1.826, 17.018], [4.812, 1.934, 24.502], [0.972, 8.961, 20.752], [10.103, 7.174, 22.563], [4.852, 7.179, 22.542], [0.969, 1.902, 20.492], [8.983, 1.926, 20.767], [8.694, 5.43, 23.047], [6.504, 1.604, 17.457], [8.694, 1.93, 23.046], [0.862, 7.175, 24.141], [7.58, 7.182, 22.751], [6.102, 0.182, 24.134], [4.811, 8.931, 24.498], [2.506, 8.963, 19.348], [0.863, 3.674, 24.141], [2.323, 0.174, 22.741], [4.851, 3.677, 22.546], [7.103, 4.88, 13.46], [3.912, 7.514, 18.711], [3.703, 5.497, 20.772], [6.104, 3.681, 24.134], [8.088, 10.463, 16.229], [6.255, 2.164, 20.593], [7.251, 5.432, 24.564], [6.156, 8.839, 20.655], [2.326, 3.677, 22.744], [10.067, 8.93, 24.518], [5.388, 7.31, 16.963], [8.947, 7.064, 19.035], [2.013, 1.923, 24.559], [6.256, 5.447, 20.81], [6.104, 7.182, 24.131], [1.091, 3.71, 18.56], [0.969, 5.425, 20.456], [5.026, 7.153, 20.462], [7.636, 8.775, 19.233], [3.538, 7.793, 11.119], [3.443, 1.927, 23.027], [7.254, 1.933, 24.569], [7.576, 0.183, 22.752], [7.722, 5.468, 19.423], [7.251, 8.933, 24.565], [3.442, 5.429, 23.026], [5.325, 0.297, 20.5], [2.323, 7.177, 22.739], [8.694, 8.933, 23.045], [8.928, 8.948, 20.907], [7.174, 0.231, 19.505], [3.783, 1.966, 20.875], [4.85, 0.18, 22.545], [10.071, 1.924, 24.515], [10.102, 0.17, 22.56], [10.423, 7.177, 20.43], [7.676, 2.172, 19.068], [3.692, 1.339, 15.009], [8.985, 3.927, 18.852], [6.21, 8.748, 11.696], [2.516, 1.8, 18.78], [2.488, 5.562, 18.557], [3.611, 1.531, 12.655], [10.278, 3.746, 16.601], [1.58, 0.686, 14.217], [1.769, 5.056, 16.2], [5.355, 7.952, 13.444], [5.552, 0.339, 15.335], [2.784, 8.528, 13.533], [1.294, 7.365, 18.785], [9.67, 7.049, 10.64], [0.113, 10.298, 16.213], [3.599, 6.169, 14.41], [10.439, 2.371, 12.746], [6.696, 6.45, 15.731], [1.487, 1.02, 12.082], [4.259, 6.111, 9.974], [3.949, 10.499, 19.064], [0.795, 7.575, 9.348], [6.292, 9.241, 17.462]]}, "structure_after_r2SCAN": {"cell_angstrom": [10.5, 10.5, 30.0], "elements": "Si O O O O O Si O O O O O Si Si O Si O O O Si O O O Si O Si Si Si O O Si Si O Si Si Si O O O Si Si O Si O O Si O O O O O Si O Si O O O O Si O Si O Si O O O O O O O O O O O O O O O Hf Hf O O O O O Hf Hf Hf Hf O O O O O O O Hf O Hf Hf O Hf O Hf Hf O O O O O Hf O O O O O O Hf O O O Hf O O Hf Hf O Hf O O Hf O Hf Hf O Hf O O O O O O Hf Hf Ce O Gd Ce Ce O Ce O O O O O O Ce O O O O Gd Ce O O O", "tags": "11011111001111111000010010000111011000100000100000101010101000101110011111122212122121211121221121222221222111211212211212111112221221221112221111111111111111111111111", "positions_angstrom": [[9.257, -0.1, 17.128], [1.701, 4.407, 13.538], [5.498, 1.942, 8.0], [4.317, 5.286, 17.132], [10.283, 2.06, 10.37], [5.667, 0.268, 11.598], [1.548, 5.098, 12.083], [1.177, -0.213, 18.773], [8.62, 5.064, 6.901], [3.021, 6.167, 8.207], [9.807, 1.932, 15.23], [6.009, 5.299, 11.044], [3.966, 7.546, 14.241], [9.738, 3.167, 11.578], [3.683, 3.445, 18.766], [2.174, 8.11, 12.026], [1.53, 1.714, 16.396], [2.45, 4.68, 5.998], [6.457, 4.384, 8.229], [3.416, 8.642, 6.462], [3.221, 0.674, 7.64], [8.391, 5.934, 9.342], [1.993, 8.897, 7.258], [6.089, 3.212, 7.178], [3.661, 3.437, 15.146], [8.752, 9.887, 7.523], [2.376, 6.126, 6.692], [6.188, 8.374, 8.012], [5.011, 3.895, 6.175], [3.903, 1.678, 10.141], [4.778, 1.574, 11.592], [0.532, 0.889, 15.401], [9.232, 0.253, 6.223], [6.704, 4.153, 11.98], [6.409, -0.064, 16.569], [0.744, 7.982, 7.784], [3.233, 3.182, 7.993], [9.786, 8.64, 7.695], [8.178, 3.573, 11.445], [7.53, 5.58, 8.017], [8.826, 3.444, 6.802], [0.48, 1.343, 7.841], [0.002, 1.269, 6.281], [3.533, 9.895, 5.431], [5.657, 2.898, 11.935], [3.462, 3.5, 6.394], [7.404, 2.807, 6.33], [4.726, 8.61, 7.395], [8.807, 0.345, 8.842], [3.287, 2.171, 5.487], [6.446, 3.611, 15.712], [3.953, 1.818, 8.542], [8.4, 8.198, 11.572], [2.821, 0.724, 6.034], [9.257, 1.386, 17.83], [9.991, 2.781, 5.874], [1.237, 9.331, 11.586], [9.069, 2.975, 8.344], [2.638, 4.695, 14.878], [6.768, 6.92, 7.594], [9.789, 1.638, 8.901], [0.836, 6.633, 6.854], [7.206, 4.891, 15.081], [7.237, 9.408, 7.349], [4.067, 8.097, 15.763], [0.11, 4.583, 11.399], [2.811, 4.868, 11.118], [3.229, 7.18, 5.78], [1.272, 0.677, 5.52], [1.22, 6.724, 12.144], [8.776, 4.77, 15.544], [5.946, 8.235, 9.601], [3.516, 8.52, 20.919], [8.859, 5.15, 20.915], [6.286, 3.701, 18.665], [9.954, 5.201, 24.448], [1.897, 5.207, 24.488], [7.465, 3.459, 22.68], [4.882, 3.534, 20.419], [0.749, -0.049, 24.068], [9.244, 9.475, 18.468], [9.991, 3.45, 22.491], [1.898, 8.7, 24.488], [6.326, 6.801, 18.773], [4.698, 5.213, 24.429], [10.205, -0.088, 20.295], [3.329, 8.705, 22.953], [10.279, 3.434, 20.328], [5.01, 3.378, 16.995], [3.973, 1.627, 16.958], [4.7, 1.712, 24.431], [0.847, 8.746, 20.711], [9.991, 6.953, 22.492], [4.74, 6.957, 22.471], [0.832, 1.68, 20.437], [8.855, 1.709, 20.694], [8.582, 5.208, 22.976], [6.405, 1.366, 17.401], [8.581, 1.708, 22.975], [0.749, 6.953, 24.07], [7.467, 6.96, 22.68], [5.99, -0.039, 24.063], [4.698, 8.71, 24.427], [2.377, 8.744, 19.314], [0.75, 3.452, 24.07], [2.211, -0.047, 22.67], [4.738, 3.456, 22.475], [7.018, 4.781, 13.451], [3.79, 7.306, 18.661], [3.577, 5.282, 20.7], [5.991, 3.46, 24.062], [7.975, 10.207, 16.166], [6.125, 1.952, 20.516], [7.138, 5.21, 24.492], [6.025, 8.623, 20.593], [2.213, 3.456, 22.673], [9.954, 8.709, 24.447], [5.256, 7.102, 16.973], [8.81, 6.846, 18.999], [1.9, 1.702, 24.487], [6.122, 5.22, 20.746], [5.991, 6.96, 24.06], [0.957, 3.477, 18.518], [0.824, 5.2, 20.38], [4.903, 6.937, 20.412], [7.51, 8.563, 19.194], [3.449, 7.748, 11.065], [3.33, 1.705, 22.956], [7.141, 1.712, 24.498], [7.463, -0.038, 22.681], [7.593, 5.248, 19.376], [7.138, 8.712, 24.493], [3.329, 5.208, 22.955], [5.205, 0.08, 20.445], [2.21, 6.956, 22.668], [8.581, 8.711, 22.974], [8.812, 8.723, 20.845], [7.05, 0.012, 19.465], [3.662, 1.75, 20.811], [4.738, -0.042, 22.474], [9.958, 1.702, 24.444], [9.989, -0.051, 22.488], [10.29, 6.97, 20.377], [7.541, 1.942, 19.008], [3.588, 1.139, 14.973], [8.851, 3.705, 18.792], [6.238, 8.723, 11.737], [2.39, 1.581, 18.734], [2.349, 5.329, 18.546], [3.519, 1.47, 12.647], [10.14, 3.498, 16.585], [1.468, 0.499, 14.148], [1.628, 4.834, 16.167], [5.283, 7.691, 13.36], [5.445, 0.102, 15.276], [2.751, 8.384, 13.52], [1.167, 7.156, 18.769], [9.668, 7.026, 10.653], [0.015, 10.06, 16.165], [3.484, 5.986, 14.397], [10.344, 2.326, 12.758], [6.574, 6.238, 15.764], [1.391, 0.959, 12.012], [4.225, 6.073, 9.987], [3.826, 10.275, 19.021], [0.782, 7.562, 9.346], [6.178, 9.018, 17.43]]}, "run_times": ["melt and quench of 2 cells with the learned potential PET-MAD, 64 runs (167 atoms): 2,707 to 6,148 s each on 4 vCPUs (AMD EPYC, Intel Xeon).", "r²SCAN relaxation in VASP, 127 runs (167 atoms): 1,610 to 22,745 s each on 16 vCPUs (AMD EPYC, Intel Xeon).", "HSE06 single point in VASP, 4 runs (167 atoms): 1,684 to 2,945 s each on 16 vCPUs (AMD EPYC, Intel Xeon).", "r²SCAN relaxation in VASP, with no result as it passed its time limit: 24,004 s on 16 vCPUs (Intel Xeon)."]}